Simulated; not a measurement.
{"title": "Si₃H₈(g) + H* → SiH₃* + Si₂H₆(g), at a surface Ge atom next to Ge on H-covered Si(001)-2×1", "sort": "exchange with a surface group", "process": "epitaxy on Si from the vapour, or its doping, pretreatment or contamination", "equation": "Si₃H₈(g) + H* → SiH₃* + Si₂H₆(g)", "surface": "H-covered Si(001)-2×1: rows of dimers, eight to a cell. Each dangling bond bears H. The site is the two atoms of one dimer (Ge and Ge), which each bear H. The step takes place at the first of those two atoms. In the equation, * marks a group on the surface.", "molecules": ["trisilane"], "series": [{"series": "exchange with a surface group, as the reaction changes (crystal: Si; face: (001)-2×1; cover of the other sites: H; at a surface Ge atom next to Ge)", "what_changes": "the reaction", "here": "Si₃H₈(g) + H* → SiH₃* + Si₂H₆(g)"}, {"series": "exchange with a surface group, as the site's atoms change (reaction: Si₃H₈(g) + H* → SiH₃* + Si₂H₆(g); crystal: Si; face: (001)-2×1; cover of the other sites: H)", "what_changes": "the site's atoms", "here": "at a surface Ge atom next to Ge"}], "method": {"slab": "The slab has 7 atomic layers, and was built at the bulk's r²SCAN+rVV10 lattice constants. Its lowest two layers are held, as is the underside's ending of H. The top's reconstruction and cover were chosen, and weren't tested against others. For this record DFT relaxed all but the 64 held atoms of the slab's 160 (Ge₂Si₁₁₀H₄₈), in a periodic cell of 15.37 by 15.37 Å at 90° (2.36 nm²) that is 27.5 Å high.", "dft": "Plane-wave PAW DFT in our DFT code, with a cutoff of 510 eV (around which the plane waves fade out), the single k-point (0.25, 0.25), Gaussian smearing of 0.02 eV and a dipole correction. Each gas is one molecule in a box, at the same cutoff. Structures were converged on r²SCAN+rVV10's own forces, to 0.03 eV/Å unless a doubt says otherwise, by our optimiser, in which a learned potential only chooses the next point. Each energy is then a single point with a search for lower electronic states, magnetic ones included. The values in HSE06-D3(BJ), rev-vdW-DF2, RPBE and ωB97M-V are such single points on r²SCAN+rVV10's structures, and not those methods' own minima or saddles. RPBE has no dispersion term, so can put a state that dispersion binds, as it does a large adsorbed molecule, far too high.", "search": "Paths were searched with the potential PET-MAD (PET-MAD-S 1.6, learned from r²SCAN without spin), with D3(BJ) added. From 2 choices of reacting atoms it relaxed 112 poses with the bonds half made, tried to climb from 16 of them to saddles, and drove the bonds from 10 other starts, and found 7 paths, repeats included. The choices were of these sorts: the two bonds swap partners; the molecule's Si atom gives one of its own H atoms to the leaving group, and takes the surface's. 6 of the lowest paths were then tried in DFT. The record gives one that runs downhill from the gas if there is one, and otherwise the lowest, preferring those without side reactions. Each saddle has a negative curvature in DFT, and was followed down on both sides. A lower path, or another reaction altogether, may exist. Any barrier between the gas and the path's start wasn't searched for in DFT.", "clusters": "A value “on a cluster” is the slab's in ωB97M-V, plus the named method's less ωB97M-V's on H18Ge2Si5, which is cut from each structure around the reacting atoms, with H on its 8 cut bonds. A gas is its own cluster. Those runs are our DFT code's, all-electron and scalar-relativistic, with the functionals in x2c-TZVPPall with added diffuse functions, and with no counterpoise correction. CCSD(T) is on restricted Hartree–Fock orbitals, with a frozen core and frozen natural orbitals, in x2c-TZVPPall, and MP2 adds the step to x2c-QZVPPall with diffuse functions, without extrapolating. Whatever the cluster leaves out, such as most of a molecule's binding by dispersion, stays the hybrid's. As a test of the cut, the change from r²SCAN+rVV10 to ωB97M-V in the barrier differs by 0.05 eV between cluster and slab, or 3% of that value.", "zero_point_terms": "They are harmonic, from the vibrations of 17 atoms at and around the reacting bonds, with all the others held. Each is for r²SCAN+rVV10's own states, and needn't suit a method whose value is between others.", "warnings": "The optimiser's points go through the program's interface for dynamics, which can warn of a trajectory's energy whenever the search jumps to an unrelated structure. A real change of electronic state at a given structure shows against its single point, and is then listed as a doubt."}, "known_errors": ["This sort of step hasn't been checked against measurements. Where 17 of our saddles' energies from the gas were set against experiments, mostly for small molecules on silicon and metals, r²SCAN+rVV10 was off by 0.38 eV on average (70% of their mean size), and too low in 16. On the same structures the error was 0.30 eV (55%) in rev-vdW-DF2, 0.28 eV (51%) in RPBE.", "In 94 random steps of this kind, a second search with two to four times the tries found a path more than 0.1 eV lower, or one with no barrier, in 6, where barriers averaged 1.0 eV. Six slower ones hadn't ended, and neither search can find a mechanism that wasn't among its routes.", "On our structures, mostly of non-metals, VASP's single points repeated 133 of r²SCAN+rVV10's barriers to 0.008 eV on average (1% of their mean size), and 159 reaction energies to 0.012 eV (1%). A finer k-mesh moved such values by under 0.01 eV on average (under 1%), and by 0.17 eV at most.", "Energies are electronic ones, extrapolated to no smearing, with no zero-point, thermal or entropy terms and no spin–orbit coupling. They hold for this slab and coverage, and the slab's size wasn't varied for this case."], "reacting_bonds": {"site_and_mechanism": "the molecule's Si atom gives one of its own H atoms to the leaving group, and takes the surface's", "bonds_to_form": ["Si162–Ge11", "Si162–H159", "H163–Si161"], "bonds_to_break": ["Si162–Si161", "Si162–H163", "Ge11–H159"]}, "outcome": "One saddle was found on the path.", "values": [{"quantity": "barrier", "definition": "The energy of the saddle less that of the adsorbed complex. The path itself starts 0.05 eV above the latter, and no barrier between those two was calculated.", "eV": {"r²SCAN+rVV10": 1.91, "CCSD(T) on a cluster": 2.11, "HSE06-D3(BJ)": 1.95, "rev-vdW-DF2": 1.74, "RPBE": 1.57, "ωB97M-V": 2.04}, "agreement": "The slab's 4 methods with dispersion span 0.30 eV, or 16% of r²SCAN+rVV10's value.", "zero_point_term_to_add_eV": {"r²SCAN+rVV10": -0.08}}, {"quantity": "saddle's energy from the gas", "definition": "The energy of the saddle less that of the reactants apart. It's negative where the saddle lies below the gas's level.", "eV": {"r²SCAN+rVV10": 1.48, "CCSD(T) on a cluster": 1.51, "HSE06-D3(BJ)": 1.29, "rev-vdW-DF2": 1.3, "RPBE": 2.02, "ωB97M-V": 1.43}, "agreement": "The slab's 4 methods with dispersion agree on the sign, and span 0.19 eV, or 13% of r²SCAN+rVV10's value. RPBE, without dispersion, has the same sign as r²SCAN+rVV10.", "zero_point_term_to_add_eV": {"r²SCAN+rVV10": -0.04}}, {"quantity": "reverse barrier", "definition": "The energy of the saddle less that of the path's end.", "eV": {"r²SCAN+rVV10": 2.07, "CCSD(T) on a cluster": 2.26, "HSE06-D3(BJ)": 2.08, "rev-vdW-DF2": 1.92, "RPBE": 1.97, "ωB97M-V": 2.18}, "agreement": "The slab's 4 methods with dispersion span 0.26 eV, or 13% of r²SCAN+rVV10's value.", "zero_point_term_to_add_eV": {"r²SCAN+rVV10": -0.08}}, {"quantity": "largest rise", "definition": "Each method's own largest rise from one state to a later one, between the reactants and the products, among the states that it calculated. In r²SCAN+rVV10 it's from the adsorbed complex to the saddle.", "eV": {"r²SCAN+rVV10": 1.91, "CCSD(T) on a cluster": 2.11, "HSE06-D3(BJ)": 1.95, "rev-vdW-DF2": 1.74, "RPBE": 2.02, "ωB97M-V": 2.04}, "agreement": "The slab's 4 methods with dispersion span 0.30 eV, or 16% of r²SCAN+rVV10's value.", "zero_point_term_to_add_eV": {"r²SCAN+rVV10": -0.08}}, {"quantity": "adsorption energy", "definition": "The energy of the adsorbed complex less that of the reactants apart. It's negative where the gas binds, before it reacts. Only places near the reacting sites were searched.", "eV": {"r²SCAN+rVV10": -0.43, "CCSD(T) on a cluster": -0.61, "HSE06-D3(BJ)": -0.66, "rev-vdW-DF2": -0.44, "RPBE": 0.45, "ωB97M-V": -0.61}, "agreement": "The slab's 4 methods with dispersion agree on the sign, and span 0.23 eV, or 53% of r²SCAN+rVV10's value. RPBE, without dispersion, has the opposite sign to r²SCAN+rVV10.", "zero_point_term_to_add_eV": {"r²SCAN+rVV10": 0.03}}, {"quantity": "reaction energy", "definition": "The energy of the products apart less that of the reactants apart. It's negative where the step releases energy. The surface after was relaxed from this path's end, and may not be in its lowest form.", "eV": {"r²SCAN+rVV10": -0.35, "CCSD(T) on a cluster": -0.42, "HSE06-D3(BJ)": -0.43, "rev-vdW-DF2": -0.38, "RPBE": -0.19, "ωB97M-V": -0.41}, "agreement": "The slab's 4 methods with dispersion agree on the sign, and span 0.08 eV, or 23% of r²SCAN+rVV10's value. RPBE, without dispersion, has the same sign as r²SCAN+rVV10.", "zero_point_term_to_add_eV": {"r²SCAN+rVV10": 0.0}}, {"quantity": "reaction energy before anything leaves", "definition": "The energy of the path's end less that of the reactants apart.", "eV": {"r²SCAN+rVV10": -0.59, "CCSD(T) on a cluster": -0.75, "HSE06-D3(BJ)": -0.8, "rev-vdW-DF2": -0.62, "RPBE": 0.05, "ωB97M-V": -0.75}, "agreement": "The slab's 4 methods with dispersion agree on the sign, and span 0.21 eV, or 36% of r²SCAN+rVV10's value. RPBE, without dispersion, has the opposite sign to r²SCAN+rVV10.", "zero_point_term_to_add_eV": {"r²SCAN+rVV10": 0.03}}, {"quantity": "desorption energy of what leaves", "definition": "The energy of the products apart less that of the path's end. It includes the surface's relaxation afterwards, and no barrier to it was searched for.", "eV": {"r²SCAN+rVV10": 0.24, "CCSD(T) on a cluster": 0.34, "HSE06-D3(BJ)": 0.37, "rev-vdW-DF2": 0.24, "RPBE": -0.23, "ωB97M-V": 0.33}, "agreement": "The slab's 4 methods with dispersion agree on the sign, and span 0.13 eV, or 54% of r²SCAN+rVV10's value. RPBE, without dispersion, has the opposite sign to r²SCAN+rVV10.", "zero_point_term_to_add_eV": {"r²SCAN+rVV10": -0.03}}], "rate_constants": {"about": "log₁₀ of rates in s⁻¹ over one saddle at one site, by harmonic transition-state theory. Each takes its method's energies, and r²SCAN+rVV10's quantum vibrations of the atoms that the zero-point terms cover, with those under 50 cm⁻¹ raised to that. The spread is that of the methods with dispersion. It isn't the whole error, since tunnelling, other paths, anharmonic motion and the other atoms' entropy are left out. None is given where a barrier is too low for the theory, or from a molecule that the method binds by under 3kT. They haven't been checked against measurements, and aren't rates of growth or etching.", "tables": [{"of": "From the gas over the saddle. It's for a free site and an ideal gas at 1 Torr, and holds while adsorbed molecules mostly desorb again. None is given where they would mostly fill the site.", "rates": [{"celsius": 400, "log10_per_second": {"r²SCAN+rVV10": -9.9, "CCSD(T) on a cluster": -10.1, "HSE06-D3(BJ)": -8.4, "rev-vdW-DF2": -8.5, "RPBE": -13.9, "ωB97M-V": -9.5}, "spread_in_decades": 1.7}, {"celsius": 600, "log10_per_second": {"r²SCAN+rVV10": -7.2, "CCSD(T) on a cluster": -7.3, "HSE06-D3(BJ)": -6.1, "rev-vdW-DF2": -6.1, "RPBE": -10.3, "ωB97M-V": -6.9}, "spread_in_decades": 1.2}, {"celsius": 800, "log10_per_second": {"r²SCAN+rVV10": -5.5, "CCSD(T) on a cluster": -5.6, "HSE06-D3(BJ)": -4.5, "rev-vdW-DF2": -4.6, "RPBE": -8.0, "ωB97M-V": -5.2}, "spread_in_decades": 1.1}, {"celsius": 1000, "log10_per_second": {"r²SCAN+rVV10": -4.2, "CCSD(T) on a cluster": -4.4, "HSE06-D3(BJ)": -3.5, "rev-vdW-DF2": -3.5, "RPBE": -6.4, "ωB97M-V": -4.1}, "spread_in_decades": 0.9}]}, {"of": "From the adsorbed complex over the saddle. The molecule can desorb instead, so this doesn't rank gases by how readily they react.", "rates": [{"celsius": 400, "log10_per_second": {"r²SCAN+rVV10": -0.8, "CCSD(T) on a cluster": -2.3, "HSE06-D3(BJ)": -1.1, "rev-vdW-DF2": 0.5, "RPBE": null, "ωB97M-V": -1.8}, "spread_in_decades": 2.8}, {"celsius": 600, "log10_per_second": {"r²SCAN+rVV10": 2.4, "CCSD(T) on a cluster": 1.2, "HSE06-D3(BJ)": 2.2, "rev-vdW-DF2": 3.4, "RPBE": null, "ωB97M-V": 1.6}, "spread_in_decades": 2.2}, {"celsius": 800, "log10_per_second": {"r²SCAN+rVV10": 4.4, "CCSD(T) on a cluster": 3.4, "HSE06-D3(BJ)": 4.2, "rev-vdW-DF2": 5.2, "RPBE": null, "ωB97M-V": 3.8}, "spread_in_decades": 1.8}, {"celsius": 1000, "log10_per_second": {"r²SCAN+rVV10": 5.8, "CCSD(T) on a cluster": 5.0, "HSE06-D3(BJ)": 5.6, "rev-vdW-DF2": 6.4, "RPBE": null, "ωB97M-V": 5.2}, "spread_in_decades": 1.4}]}, {"of": "Backwards from the path's end over the saddle. The molecule can desorb instead, so this doesn't rank gases by how readily they react.", "rates": [{"celsius": 400, "log10_per_second": {"r²SCAN+rVV10": -3.0, "CCSD(T) on a cluster": -4.4, "HSE06-D3(BJ)": -3.1, "rev-vdW-DF2": -1.9, "RPBE": null, "ωB97M-V": -3.8}, "spread_in_decades": 2.5}, {"celsius": 600, "log10_per_second": {"r²SCAN+rVV10": null, "CCSD(T) on a cluster": -0.7, "HSE06-D3(BJ)": 0.3, "rev-vdW-DF2": null, "RPBE": null, "ωB97M-V": -0.2}}, {"celsius": 800, "log10_per_second": {"r²SCAN+rVV10": null, "CCSD(T) on a cluster": 1.7, "HSE06-D3(BJ)": 2.5, "rev-vdW-DF2": null, "RPBE": null, "ωB97M-V": 2.1}}, {"celsius": 1000, "log10_per_second": {"r²SCAN+rVV10": null, "CCSD(T) on a cluster": null, "HSE06-D3(BJ)": 4.0, "rev-vdW-DF2": null, "RPBE": null, "ωB97M-V": null}}]}]}, "states": {"about": "All of these are r²SCAN+rVV10's, unless a key names another method. An atom's number is its place in the cell, and a bonded neighbour is any atom within about 1.3 times the sum of the covalent radii, which at a saddle can be a mere contact. Energies count from the surface before the step, with any arriving gas far away. An imaginary wavenumber is from DFT's curvature along a direction that the optimiser's model gave, so its size is a lower limit. Stiff vibrations are the harmonic ones above 1300 cm⁻¹, of the atoms around the reacting bonds alone. Bader's charges are left out where their basins were doubtful, and on a slab with covalent bonds between like atoms, where their signs can mislead. Löwdin's are on another scale, and are too positive by the electrons that their orbitals miss, as their mean shows. A slab's gap and edges are those of the whole thin slab at its k-points, surface states and underside included, so they aren't the material's own. Those points omit Γ, so they can overstate even the slab's gap, and serve only to compare states. Where a molecule has no bound empty level, its LUMO is a state of its box. The dipole is the whole cell's, and is positive where its positive end is on top.", "in_order": [{"state": "the surface before the step", "is": "a minimum", "lengths_Å": {"Ge11–H159": 1.54}, "stiff_vibrations_per_cm": [2061, 2067], "bonded_neighbours_Å": {"Ge11": "H159 1.54, Si23 2.39, Si27 2.39, Ge12 2.49", "H159": "Ge11 1.54"}, "loewdin_charges_e": {"Ge11": 0.05, "H159": -0.01, "mean of all atoms": 0.04}, "gap_eV": {"r²SCAN+rVV10": 1.99, "HSE06-D3(BJ)": 2.44}, "band_edges_from_the_vacuum_eV": {"r²SCAN+rVV10": {"highest_filled": -5.37, "lowest_empty": -3.38}, "HSE06-D3(BJ)": {"highest_filled": -5.62, "lowest_empty": -3.17}}, "dipole_e_Å": 0.21}, {"state": "the arriving gas", "is": "a molecule of Si₃H₈", "lengths_Å": {"H163–Si161": 3.19, "Si162–Si161": 2.34, "Si162–H163": 1.48}, "stiff_vibrations_per_cm": [2191, 2198, 2209, 2213, 2217, 2218, 2220, 2222], "bonded_neighbours_Å": {"Si161": "H171 1.49, H170 1.49, Si162 2.34, Si166 2.34", "Si162": "H163 1.48, H165 1.49, H164 1.49, Si161 2.34", "H163": "Si162 1.48"}, "loewdin_charges_e": {"Si161": 0.24, "Si162": 0.4, "H163": -0.06, "mean of all atoms": 0.05}, "homo_lumo_gap_eV": {"r²SCAN+rVV10": 6.35, "HSE06-D3(BJ)": 6.88}}, {"state": "the adsorbed complex", "is": "a minimum off the path, the lowest that was found with the gas whole, which may lie at another site", "energy_eV": -0.43, "lengths_Å": {"H163–Si161": 3.2, "Si162–Si161": 2.34, "Si162–H163": 1.49, "Si166–H151": 2.75, "Si161–H151": 2.8}, "bonded_neighbours_Å": {"H151": "Si7 1.49", "Si161": "H170 1.49, H171 1.49, Si162 2.34, Si166 2.35", "Si162": "H164 1.49, H163 1.49, H165 1.49, Si161 2.34", "H163": "Si162 1.49", "Si166": "H169 1.49, H168 1.49, H167 1.49, Si161 2.35"}, "loewdin_charges_e": {"H151": -0.08, "Si161": 0.22, "Si162": 0.39, "H163": -0.08, "Si166": 0.38, "mean of all atoms": 0.04}, "gap_eV": {"r²SCAN+rVV10": 1.99, "HSE06-D3(BJ)": 2.44}, "dipole_e_Å": 0.18}, {"state": "the path's start", "is": "a minimum", "energy_eV": -0.37, "lengths_Å": {"Si162–Ge11": 4.14, "Si162–H159": 2.93, "H163–Si161": 3.19, "Si162–Si161": 2.34, "Si162–H163": 1.49, "Ge11–H159": 1.53}}, {"state": "the saddle", "is": "a saddle", "energy_eV": 1.48, "lengths_Å": {"Si162–Ge11": 3.58, "Si162–H159": 2.13, "H163–Si161": 1.61, "Si162–Si161": 2.9, "Si162–H163": 1.67, "Ge11–H159": 1.58}, "angles_deg": {"Si161–Si162–Ge11": 153, "H163–Si162–Ge11": 167, "H159–Ge11–Si162": 18, "Si161–Si162–H159": 164, "H163–Si162–H159": 169, "Ge11–H159–Si162": 149, "Si162–Si161–H163": 28, "Si162–H163–Si161": 124}, "imaginary_wavenumber_per_cm": 79, "bonded_neighbours_Å": {"Ge11": "H159 1.58, Si23 2.39, Si27 2.39, Ge12 2.50", "H159": "Ge11 1.58", "Si161": "H170 1.48, H171 1.49, H163 1.61, Si166 2.33, Si162 2.90", "Si162": "H165 1.51, H164 1.52, H163 1.67, Si161 2.90", "H163": "Si161 1.61, Si162 1.67"}, "loewdin_charges_e": {"Ge11": 0.08, "H159": -0.04, "Si161": 0.47, "Si162": 0.12, "H163": -0.05, "mean of all atoms": 0.04}, "gap_eV": {"r²SCAN+rVV10": 1.94, "HSE06-D3(BJ)": 2.41}, "dipole_e_Å": 0.27}, {"state": "the path's end", "is": "a minimum", "energy_eV": -0.59, "lengths_Å": {"Si162–Ge11": 2.37, "Si162–H159": 1.49, "H163–Si161": 1.49, "Si162–Si161": 4.16, "Si162–H163": 3.63, "Ge11–H159": 3.16}, "bonded_neighbours_Å": {"Ge11": "Si162 2.37, Si23 2.40, Si27 2.40, Ge12 2.49", "H159": "Si162 1.49", "Si161": "H163 1.49, H170 1.49, H171 1.49, Si166 2.34", "Si162": "H165 1.48, H164 1.48, H159 1.49, Ge11 2.37", "H163": "Si161 1.49"}, "loewdin_charges_e": {"Ge11": -0.08, "H159": -0.07, "Si161": 0.38, "Si162": 0.43, "H163": -0.07, "mean of all atoms": 0.04}, "gap_eV": {"r²SCAN+rVV10": 1.99, "HSE06-D3(BJ)": 2.44}, "dipole_e_Å": 0.23}, {"state": "the surface after the step", "is": "a minimum", "lengths_Å": {"Si162–Ge11": 2.37, "Si162–H159": 1.48, "Ge11–H159": 3.18}, "stiff_vibrations_per_cm": [2056, 2203, 2216, 2219], "bonded_neighbours_Å": {"Ge11": "Si162 2.37, Si27 2.40, Si23 2.40, Ge12 2.50", "H159": "Si162 1.48", "Si162": "H164 1.48, H159 1.48, H165 1.49, Ge11 2.37"}, "loewdin_charges_e": {"Ge11": -0.08, "H159": -0.07, "Si162": 0.44, "mean of all atoms": 0.04}, "gap_eV": {"r²SCAN+rVV10": 1.99, "HSE06-D3(BJ)": 2.44}, "band_edges_from_the_vacuum_eV": {"r²SCAN+rVV10": {"highest_filled": -5.36, "lowest_empty": -3.37}, "HSE06-D3(BJ)": {"highest_filled": -5.61, "lowest_empty": -3.17}}, "dipole_e_Å": 0.22}, {"state": "the leaving gas", "is": "a molecule of Si₂H₆", "lengths_Å": {"H163–Si161": 1.48}, "stiff_vibrations_per_cm": [2209, 2216, 2216, 2217, 2226, 2226], "bonded_neighbours_Å": {"Si161": "H171 1.48, H170 1.48, H163 1.48, Si166 2.33", "H163": "Si161 1.48"}, "loewdin_charges_e": {"Si161": 0.4, "H163": -0.07, "mean of all atoms": 0.05}, "homo_lumo_gap_eV": {"r²SCAN+rVV10": 7.19, "HSE06-D3(BJ)": 7.49}}]}, "structures": {"about": "Positions in Å of the reacting groups and the atoms that hold them, with the vacuum along +z. The slab is periodic in its plane, so two bonded atoms may be printed a cell apart. The minima and saddles are r²SCAN+rVV10's.", "the path's start": "Ge11 8.38 7.70 15.03; Ge12 10.87 7.69 15.02; Si23 7.79 5.74 13.78; Si27 7.79 9.64 13.76; H159 7.85 7.72 16.47; Si161 4.20 5.08 19.18; Si162 5.87 6.12 17.91; H163 7.22 5.68 18.35; H164 5.71 5.81 16.46; H165 5.77 7.59 18.09; Si166 2.09 5.93 18.64; H167 1.02 5.25 19.41; H168 2.05 7.38 18.92; H169 1.82 5.73 17.19; H170 4.24 3.60 18.99; H171 4.47 5.36 20.62", "the saddle": "Ge11 8.35 7.69 15.01; Ge12 10.85 7.68 15.04; Si23 7.79 5.73 13.76; Si27 7.78 9.65 13.76; H159 7.80 7.60 16.48; Si161 4.63 5.00 19.32; Si162 6.68 6.54 17.95; H163 6.09 5.68 19.26; H164 5.90 5.69 16.95; H165 5.63 7.62 18.10; Si166 2.63 6.02 18.70; H167 1.54 5.40 19.49; H168 2.68 7.47 19.01; H169 2.34 5.82 17.26; H170 4.84 3.66 18.72; H171 4.65 4.85 20.80", "the path's end": "Ge11 8.36 7.70 15.05; Ge12 10.86 7.69 15.02; Si23 7.79 5.75 13.78; Si27 7.80 9.63 13.75; H159 8.33 8.98 17.94; Si161 4.48 5.71 19.00; Si162 7.58 7.89 17.27; H163 4.66 7.16 19.30; H164 7.80 6.63 18.03; H165 6.14 8.23 17.27; Si166 2.22 5.22 18.70; H167 1.99 3.76 18.65; H168 1.42 5.79 19.82; H169 1.73 5.82 17.43; H170 5.26 5.39 17.78; H171 5.04 4.93 20.14"}, "run_times": ["relaxations with the learned potential PET-MAD and D3(BJ) (160 atoms): 35 s on 8 vCPUs (AMD EPYC).", "search for the step's paths with the learned potential PET-MAD and D3(BJ) (171 atoms): 4,738 s on 16 vCPUs (AMD EPYC).", "r²SCAN+rVV10 relaxation in our DFT code, with the learned potential PET-MAD choosing the steps, 5 runs (160 to 171 atoms): 54 to 142 s each on 16 vCPUs (AMD EPYC, Intel Xeon).", "r²SCAN+rVV10 single point in our DFT code, with a search for lower electronic states, 8 runs (160 to 171 atoms): 95 to 191 s each on 16 vCPUs (AMD EPYC, Intel Xeon).", "r²SCAN+rVV10 relaxation of a molecule in our DFT code, with the learned potential PET-MAD choosing the steps, 2 runs (8 to 11 atoms): 16 to 22 s each on 8 vCPUs (AMD EPYC).", "r²SCAN+rVV10 single point of a molecule in our DFT code, with a search for lower electronic states, 2 runs (8 to 11 atoms): 31 to 67 s each on 8 vCPUs (AMD EPYC, Intel Xeon).", "r²SCAN+rVV10 search for saddles and their ends in our DFT code, with the learned potential PET-MAD choosing the steps (171 atoms): 1,791 s on 16 vCPUs (AMD EPYC).", "rev-vdW-DF2 single point of a molecule in our DFT code, with a search for lower electronic states, 2 runs (8 to 11 atoms): 13 to 19 s each on 8 vCPUs (AMD EPYC).", "RPBE single point of a molecule in our DFT code, with a search for lower electronic states, 2 runs (8 to 11 atoms): 8 to 12 s each on 8 vCPUs (AMD EPYC).", "HSE06-D3(BJ) single point of a molecule in our DFT code, with a search for lower electronic states, 2 runs (8 to 11 atoms): 25 to 28 s each on 8 vCPUs (AMD EPYC).", "ωB97M-V single point of a molecule in our DFT code, with a search for lower electronic states, 2 runs (8 to 11 atoms): 95 to 118 s each on 8 vCPUs (AMD EPYC, Intel Xeon).", "rev-vdW-DF2 single point in our DFT code, with a search for lower electronic states (160 atoms): 64 s on 16 vCPUs (AMD EPYC).", "RPBE single point in our DFT code, with a search for lower electronic states (160 atoms): 91 s on 16 vCPUs (Intel Xeon).", "HSE06-D3(BJ) single point in our DFT code, with a search for lower electronic states (160 atoms): 25 s on one H200.", "ωB97M-V single point in our DFT code, with a search for lower electronic states (160 atoms): 73 s on one H200.", "rev-vdW-DF2 single points on 4 structures in our DFT code, with a search for lower electronic states (171 atoms): 432 s on 16 vCPUs (Intel Xeon).", "RPBE single points on 4 structures in our DFT code, with a search for lower electronic states (171 atoms): 365 s on 16 vCPUs (Intel Xeon).", "HSE06-D3(BJ) single points on 4 structures in our DFT code, with a search for lower electronic states (171 atoms): 88 s on one H200.", "ωB97M-V single points on 4 structures in our DFT code, with a search for lower electronic states (171 atoms): 288 s on one H200.", "r²SCAN+rVV10 force constants by finite differences in our DFT code, 5 runs (160 to 171 atoms): 383 to 2,042 s each on 16 vCPUs (AMD EPYC, Intel Xeon).", "r²SCAN+rVV10 force constants by finite differences in our DFT code, 2 runs (8 to 11 atoms): 203 to 328 s each on 8 vCPUs (AMD EPYC, Intel Xeon).", "single points of a molecule or a capped cluster in HSE06-D3(BJ), ωB97M-V, r²SCAN+rVV10, in a triple-zeta basis, in our DFT code, 7 runs (8 to 25 atoms): 5 to 27 s each on 8 vCPUs (AMD EPYC, Intel Xeon).", "CCSD(T) of a molecule or a capped cluster in a triple-zeta basis, with MP2 in a quadruple-zeta one, in our DFT code, 5 runs (14 to 25 atoms): 51 to 217 s each on 16 vCPUs (AMD EPYC, Intel Xeon).", "CCSD(T) of a molecule or a capped cluster in a triple-zeta basis, with MP2 in a quadruple-zeta one, in our DFT code, 2 runs (8 to 11 atoms): 10 to 20 s each on 8 vCPUs (AMD EPYC)."]}